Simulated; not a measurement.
{"formula": "WCl6", "space_group": "R-3", "property": "relaxed structure and formation energy", "method": {"name": "r²SCAN+rVV10", "program": "dft", "known_error": "On crystals of molecules or chains in our tests, it missed measured formation enthalpies by 0.07 eV per atom and volumes by 3% on average. Its competing phases and elements may have used any of our builds. Put on one zero, their energies agreed within 0.13 meV per atom in nine of ten, but about one magnetic run in fifty ended in another state."}, "notes": ["A learned potential took the relaxation's first steps, and DFT finished it. No distortion of lower symmetry was looked for, except any that an order of spins or orbitals brings, so the crystal may be unstable against one.", "The values with spin–orbit coupling rest on a further run, with no atom moved. All the others leave it out.", "The hull is built from a list of measured and predicted phases of these elements, in the same method. Most of those were relaxed by a learned potential and then loosely by DFT, which in a few left the potential's cell as it was.", "Without a U, a chloride of W may be bound much too strongly: in our one test, r²SCAN+rVV10 made the formation energy of WCl₅ 25% more negative than its measured enthalpy (NIST-JANAF tables).", "In our tests the cohesive energies of 22 transition metals missed by 0.4 eV per atom on average, and a compound carries its elements' errors in proportion.", "The cohesive energy is relative to free atoms, and not to free molecules.", "The formation energy is relative to bcc W and Cl₂ molecules."], "caution": "Some of these results are doubtful; see the notes after them.", "values": {"formation_energy_eV_per_atom": -1.119, "energy_above_hull_meV_per_atom": 0, "cohesive_energy_eV_per_atom": 3.44, "band_gap_eV": 1.85, "gap_is_direct": false, "least_direct_gap_eV": 1.89, "density_g_per_cm3": 3.74, "volume_Å3_per_atom": 25.13, "magnetic_order": "none", "formation_energy_with_spin_orbit_eV_per_atom": -1.112, "band_gap_with_spin_orbit_eV": 1.78, "least_direct_gap_with_spin_orbit_eV": 1.79, "dimensions_of_bonding": 0, "is_polar": false, "nearest_neighbours_Å": {"W–Cl": 2.29}, "neighbours": {"W": "6 Cl at 2.29 Å [WCl₆ octahedron]", "Cl": "1 W at 2.29 Å"}, "lowest_mixture_of_other_formulas": [{"formula": "WCl5", "space_group": "P-1", "share_of_atoms": 0.857, "formation_energy_eV_per_atom": -1.11, "structure_is_by_analogy": true}, {"formula": "Cl2", "space_group": "Cmce", "share_of_atoms": 0.143, "formation_energy_eV_per_atom": -0.207, "structure_is_from": "the Materials Project"}], "energy_above_that_mixture_meV_per_atom": -138}, "measured": ["Measured at an unlisted temperature: a = 6.088 Å and c = 16.680 Å (Recueil des Travaux Chimiques des Pays-Bas et de la Belgique 62, 197, 1943; COD 1537510). Cells that old were often given in kX units, and so may be 0.2% too short. The relaxed volume is 1.4% smaller. In the measured cell, the relaxed fractional coordinates put every atom within 0.09 Å of its measured place.", "The measured highest Raman-active phonon that isn't an LO mode is 409 cm⁻¹, at room temperature, by Raman spectroscopy, on a powder (Parker and Nasir, ChemistryOpen, 2025).", "Measured: density 3.52 g/cm³ (288 to 298 K).", "Measured: density 3.52 g/cm³ (rhombohedral, 298 K).", "Measured: formation enthalpy -602.5 kJ/mol (298 K).", "Measured: formation enthalpy -593.7 kJ/mol, or -0.879 eV/atom (298.15 K).", "Measured: formation enthalpy -594.13 kJ/mol.", "Measured: volume 25.50 Å³/atom (diffraction)."], "structure": {"cell": {"a": 6.054, "c": 16.627}, "sites": [["W", "3a", 0, 0, 0], ["Cl", "18f", 0.0042, 0.3112, 0.0796]], "relaxed_in": "r²SCAN+rVV10", "before_relaxation": {"source": "a measured one from the Crystallography Open Database", "space_group": "R-3", "cell": {"a": 6.088, "c": 16.68}, "sites": [["W", "3a", 0, 0, 0], ["Cl", "18f", 0, 0.295, 0.08]]}}, "notes_on_the_results": {"notes": ["The strongest bonds, judged by their lengths, form separate WCl₆ groups, and the shortest contact between those is Cl–Cl at 3.48 Å.", "Another structure of this formula, one from the Materials Project in space group P-3m1, is level with the crystal, and has nearly the same volume.", "The relaxed crystal is itself among the listed phases, one from the Materials Project, and the Materials Project or the COD lists a sample in its space group.", "No moments survive from a start with parallel spins.", "The band gap is indirect, from a point near k = (0.24, 0.35, 1.06) to Γ. The least direct gap lies at Γ. Here k is in the reciprocal axes of the conventional cell.", "In our tests on crystals of molecules, so narrow a gap in r²SCAN+rVV10 was typically 25 to 40% narrower than HSE06's."]}, "run_times": {"relaxation_and_ground_state": ["r²SCAN+rVV10 single point, 2 runs (7 atoms): 6 s (4×4×4 k-mesh, spin-polarised) and 6 s (50 k-points) on 4 vCPUs (Intel Xeon).", "r²SCAN+rVV10 relaxation (7 atoms, 4×4×4 k-mesh, 7 steps): 8 s on 4 vCPUs (Intel Xeon).", "r²SCAN+rVV10 relaxation (7 atoms, 6×6×6 k-mesh, 5 steps): 18 s on 16 vCPUs (Intel Xeon).", "r²SCAN+rVV10 single point with band energies, 3 runs (7 atoms, 4×4×4 k-mesh): from 6 s (bands at 56 k-points) to 9 s (bands at 30 k-points) on 4 vCPUs (Intel Xeon), summing to 22 s.", "r²SCAN+rVV10+SOC single point with band energies (7 atoms, 50 k-points, bands at 8 k-points): 5 s on 16 vCPUs (Intel Xeon).", "Together these used 8.9 vCPU-minutes."]}}